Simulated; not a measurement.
{"formula": "Au2InGaSe4", "space_group": "I-4", "property": "orbital make-up of the electronic states", "method": {"name": "r²SCAN+rVV10, with Löwdin's projections of the states", "program": "our DFT code", "known_error": "In our tests on 61 crystals, our DFT code and VASP agreed within 0.05 eV on a centre and 1 point on a share nine times in ten, but another choice of orbitals often changes a share by 10 to 60% of itself, and typically moves a centre by 0.1 eV, or by 0.3 for an early metal's d and 0.7 for a metal's p."}, "notes": ["Our DFT code projects the states on free atoms' orbitals, made orthogonal by Löwdin's method, and our own script averages over energy, so counts and shares are approximate.", "A shell's centre is the mean energy of the middle 80% of its filled states, over all its element's atoms, and its marks are the means around their 10% and 90% points. Its count includes its share of the bonds, so a formally empty shell has one too.", "Energies are from the Fermi level, and states are counted down to −12 eV, or −17 for In 5s, In 5p, Ga 4s, Ga 4p and Se 4p. A shell may have gaps between its marks, so its centre is a mean and needn't be a level. Weight in a distant band can pull a mark far out, and the centre too.", "Densities of states are of both spins, and are converged to about 5%, except beside narrow peaks and in dips. Those at the Fermi level are averaged over about 0.1 eV, so beside a steep edge they take in its tail.", "The rest of the states lies in shells that aren't named, such as most elements' outer s, or in no orbital, as between the atoms. Most metals' empty p shells aren't projected on, so their neighbours' counts and shares take in part of that weight.", "These states are calculated without spin–orbit coupling, which would split Au 5d, In 5p and Se 4p."], "caution": "The crystal's structure or ground state is in some doubt; see the notes after the results.", "values": {"filled_shells": {"Au 5d": {"electrons_per_atom": 9.7, "centre_eV": -3.42, "lower_mark_eV": -5.0, "upper_mark_eV": -1.3}, "In 5s": {"electrons_per_atom": 1.1, "centre_eV": -6.62, "lower_mark_eV": -12.6, "upper_mark_eV": -2.8}, "In 5p": {"electrons_per_atom": 1.5, "centre_eV": null, "lower_mark_eV": null, "upper_mark_eV": -1.7}, "Ga 4s": {"electrons_per_atom": 1.1, "centre_eV": -7.89, "lower_mark_eV": -14.3, "upper_mark_eV": -3.5}, "Ga 4p": {"electrons_per_atom": 1.7, "centre_eV": null, "lower_mark_eV": null, "upper_mark_eV": -1.9}, "Se 4p": {"electrons_per_atom": 4.5, "centre_eV": -3.75, "lower_mark_eV": -6.3, "upper_mark_eV": -0.9}}, "states_at_the_fermi_level_per_eV_per_atom": 0.007, "mean_states_per_eV_per_atom_in_ranges_from_the_fermi_level": {"−1.5 to 0 eV": 0.54, "−0.3 to 0 eV": 0.11, "0 to 0.3 eV": 0.003, "0 to 1.5 eV": 0.075}, "shares_at_the_fermi_level_percent": {"Se 4p": 63, "Au 5d": 31, "Ga 4p": 1, "In 5p": 1, "the rest": 4}, "states_at_the_fermi_level_per_eV_per_atom_of_its_element": {"Au 5d": 0.009, "In 5s": 0.0, "In 5p": 0.0, "Ga 4s": 0.0, "Ga 4p": 0.001, "Se 4p": 0.009}}, "structure": {"cell": {"a": 5.954, "c": 11.577}, "sites": [["Au", "2a", 0, 0, 0], ["Au", "2c", 0, 0.5, 0.25], ["In", "2b", 0, 0, 0.5], ["Ga", "2d", 0, 0.5, 0.75], ["Se", "8g", 0.2359, 0.2607, 0.8687]], "relaxed_in": "r²SCAN+rVV10", "starting_structure": "a calculated one from the Alexandria database"}, "ground_state": {"method": "r²SCAN+rVV10", "program": "our DFT code", "energy_above_hull_meV_per_atom": 114, "magnetic_order": "none"}, "notes_on_the_results": {"notes": ["Part of In 5p lies far down, among the s bands, which pull its lower mark down to −13.9 eV, and can pull its centre too, which comes out at −5.92 eV, so neither is given as a value.", "Part of Ga 4p lies far down, among the s bands, which pull its lower mark down to −13.8 eV, and can pull its centre too, which comes out at −6.43 eV, so neither is given as a value.", "Within 1.5 eV of the Fermi level the density of states, per eV and atom and averaged over about 0.1 eV, is highest (0.94) at −1.40 eV. It stays above half of that from −2.38 to −0.38 eV, which reaches beyond those 1.5 eV. Within 1.5 eV of the Fermi level it is lowest (0.003) at +0.10 eV.", "The remaining notes are on the crystal's structure and ground state.", "The ground state's bands, in r²SCAN+rVV10, touch or overlap only slightly, and that functional can close a real gap."]}, "run_times": {"this_property": ["Our DFT code, r²SCAN+rVV10 single point with density of states (8 atoms, 6×6×6 k-mesh, 13×13×13 k-mesh for the density of states): 48 s on 16 vCPUs (AMD EPYC)."]}}